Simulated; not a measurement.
{"formula": "MgHg3Te4", "space_group": "Pmn2_1", "property": "band gap", "method": {"name": "HSE06, without phonons or spin–orbit coupling, but for the values that name the coupling", "program": "dft"}, "notes": ["The change that spin–orbit coupling makes to the gap is from HSE06 made self-consistent with it.", "In our tests on 16 gaps under 4 eV, HSE06 with the coupling was 0.2 eV narrower than measured on average, and it can be 1 eV narrower in an ionic crystal.", "The remaining notes are on the crystal's structure and ground state.", "The ground state's band edges weren't searched for again with spin–orbit coupling, so its gap with that may be too wide. The ground state's two gaps alone don't show whether spin–orbit coupling has inverted the bands."], "values": {"band_gap_eV": 0.83, "gap_type": "direct", "valence_top_at": "Γ", "conduction_bottom_at": "Γ", "least_direct_gap_eV": 0.83, "band_gap_with_spin_orbit_eV": 0.54, "least_direct_gap_with_spin_orbit_eV": 0.54}, "structure": {"cell": {"a": 9.175, "b": 7.948, "c": 7.549}, "sites": [["Mg", "2a", 0, 0.1667, 0], ["Hg", "2a", 0, 0.834, 0.5015], ["Hg", "4b", 0.2501, 0.6662, 0.0017], ["Te", "2a", 0, 0.1676, 0.3693], ["Te", "2a", 0, 0.8371, 0.8761], ["Te", "4b", 0.2475, 0.3315, 0.8764]], "relaxed_in": "r²SCAN+rVV10", "starting_structure": "a calculated one from the Alexandria database"}, "ground_state": {"method": "r²SCAN+rVV10", "program": "dft", "energy_above_hull_meV_per_atom": 18, "band_gap_eV": 0.45, "band_gap_with_spin_orbit_eV": 0.21, "magnetic_order": "none"}, "notes_on_the_results": {"on_the_method": {"known_error": "In our tests on 27 semiconductors to which it gave under 1 eV, HSE06 missed the measured gap by 0.2 eV on average."}}, "run_times": {"this_property": ["HSE06 single point with band energies (16 atoms, 36 k-points, bands at 2 k-points): 36 s on 32 vCPUs (AMD EPYC).", "HSE06 single point with band energies, 2 runs (16 atoms): 39 s (8 k-points, bands at 1 k-point) and 57 s (3×3×3 k-mesh, bands at 3 k-points) on 16 vCPUs (AMD EPYC).", "HSE06+SOC single point (16 atoms, 3×3×3 k-mesh): 2.2 min on 32 vCPUs (AMD EPYC).", "HSE06+SOC single point with band energies (16 atoms, 3×3×3 k-mesh, bands at 7 k-points): 49 min on 8 vCPUs (AMD EPYC).", "Together these used 8.4 vCPU-hours."]}}